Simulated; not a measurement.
{"material": "amorphous SiO₂/largely crystalline HfO₂ with an oxide layer of Cs", "family": "dipole layers between amorphous silica and largely crystalline hafnia", "design": {"dopant": "Cs", "codopant": null, "share": 50}, "added_cations_1e14_per_cm2": {"Cs": 7.26}, "method": "Learned potentials made this structure. NEP89 quenched the two films, and PET-MAD relaxed them, and then, with every mass set to 25 u, melted the middle of the stack at 5000 K, held it at 3200 K for 4.5 ps, cooled it to 1400 K in 9 ps and then to 100 K, and relaxed it. r²SCAN at 500 eV (PAW, Γ point, dipole correction) then relaxed it for up to 12 steps, towards 0.12 eV/Å. Atoms tagged 0 stayed where the potentials put them, and those tagged 2 moved as one body. The undoped stacks' and crystalline oxides' values were calculated beforehand in the DFT code, with the same PAW files. A threshold shift is the vacuum step of a blank, which is the same stack with a layer of HfO₂, less this stack's.", "check_against_measurements": "This method missed its check: for six elements, differences between mean shifts were 0.32 V off, where 0.25 was allowed and predicting no change gives 0.44. That supports a large change's direction, and not its size. The other quantities are unchecked. No measured shift was compared for Cs.", "limits": "There is no silicon channel, gate metal or fixed charge, and the layer was put at the interface by hand. The potentials have no explicit long-range electrostatics. PET-MAD's energies favour large dipoles more than r²SCAN's do, so it probably exaggerates differences between layers. The slab's free faces can set its gap. The melt's height is fixed by an assumed volume for each oxide, which the added thickness mostly repeats.", "note": "This is one small glass. Its step scatters from glass to glass by 0.6 to 1.2 V, depending on the layer, so only the mean of many is a prediction. A state's shares are as the DFT code divides it among the atoms, and another division would give other shares.", "zero_of_the_shifts": "The blank only adds HfO₂ to HfO₂, which should shift nothing, yet its vacuum step lies 0.26 ± 0.05 V from that of the stack with no layer, for an unknown cause. So the zero of these shifts is unsure by about that much, and those from the blank were mostly more negative than the measured ones.", "threshold_shift_of_all_cells_V": {"mean": -2.41, "standard_error": 0.131, "cells": 118, "mean_from_the_stack_with_no_layer": -2.133}, "r2SCAN": {"vacuum_step_hafnia_less_silica_eV": 2.299, "slab_gap_eV": 1.62, "highest_filled_state_shares": {"Si": 0.0, "O": 0.91, "Hf": 0.04, "Cs": 0.05}, "lowest_empty_state_shares": {"Si": 0.28, "O": 0.67, "Hf": 0.0, "Cs": 0.05}, "threshold_shift_V": -3.925, "largest_force_left_eV_per_angstrom": 0.319, "dopants": {"Cs": {"effective_coordination_number": 3.59, "oxygen_bond_angstrom": 2.905, "share_of_its_oxygens_on_Si": 0.25, "share_of_its_oxygens_on_Hf": 0.75}}, "Si_O_Si_bridges": 46, "oxygens_on_one_Si": 3, "O_O_bonds": 0}, "structure_from_the_learned_potentials": {"cell_angstrom": [10.5, 10.5, 31.0], "elements": "Si Si O O Si O O Si O Si Si Si O O O O Si Si O O O O Si O O O O O Si O Si O O O O O Si O Si O Si O O O O O O O O O Si O Si Si Si Si O Si O O O O O Si Si O O O O O O Si O O O O O O Hf O O O O O Hf O O Hf O Hf O O Hf O O O Hf Hf O Hf Hf O O Hf O O O O Hf Hf O Hf Hf Hf O O O O Hf O O O O O O O Hf O Hf Hf O O Hf O O O O Hf Hf Hf O Hf O O Cs Cs Cs O O O Cs Cs Cs Cs O Cs", "tags": "100111101110010111010010101001011010100111000111111010001110000100111010112212212112222221111121121222211212222121211112221111112122212121211122111111111111", "positions_angstrom": [[6.191, 3.377, 13.401], [10.06, 7.42, 6.53], [2.42, 7.739, 7.668], [3.54, 8.058, 9.992], [10.258, 0.842, 13.215], [0.489, 3.367, 9.702], [6.356, 5.73, 10.331], [6.4, 3.985, 7.076], [5.646, 10.435, 10.96], [2.341, 1.496, 12.146], [7.998, 2.464, 11.811], [7.18, 6.887, 6.224], [9.618, 8.591, 7.582], [3.858, 1.317, 12.508], [2.889, 2.609, 8.592], [0.61, 9.304, 9.935], [0.391, 3.367, 11.312], [7.685, 4.897, 9.74], [6.654, 5.325, 6.134], [10.408, 4.833, 11.81], [2.307, 5.9, 5.873], [6.117, 7.909, 5.493], [5.016, 5.232, 11.159], [0.992, 3.598, 7.067], [4.244, 4.179, 10.218], [8.722, 7.001, 5.664], [1.369, 6.36, 10.354], [6.251, 1.048, 8.64], [8.091, 9.01, 7.947], [5.546, 4.649, 12.56], [3.432, 8.661, 8.519], [1.967, 0.739, 10.793], [1.378, 1.062, 13.378], [0.709, 1.144, 8.514], [7.954, 3.654, 10.719], [4.889, 4.062, 7.646], [10.298, 6.118, 10.794], [2.571, 5.163, 8.347], [4.986, 8.916, 6.118], [1.871, 8.235, 12.019], [1.504, 0.057, 9.399], [10.177, 9.946, 12.35], [0.806, 8.001, 5.626], [0.138, 6.085, 7.291], [6.625, 2.439, 6.495], [6.191, 2.099, 12.257], [7.968, 1.111, 10.86], [5.429, 3.195, 14.728], [9.847, 2.221, 12.029], [9.034, 5.833, 9.807], [2.637, 7.19, 10.997], [2.778, 10.134, 8.511], [0.41, 8.818, 11.481], [1.266, 2.675, 8.401], [3.678, 4.028, 8.713], [6.469, 0.862, 7.016], [3.822, 6.274, 11.675], [5.343, 0.621, 12.444], [7.844, 3.347, 13.246], [7.447, 4.266, 8.276], [7.717, 10.283, 6.959], [4.834, 8.659, 7.724], [3.55, 8.438, 5.432], [6.877, 0.303, 9.953], [1.484, 5.181, 7.121], [7.299, 7.582, 7.709], [1.87, 3.064, 11.928], [7.709, 9.475, 9.465], [9.324, 0.932, 14.423], [5.354, 0.035, 6.091], [5.694, 10.196, 13.631], [2.321, 7.546, 6.054], [1.051, 7.847, 18.081], [7.89, 2.748, 19.818], [3.716, 4.417, 25.517], [6.161, 7.912, 25.565], [7.897, 0.926, 21.766], [6.481, 6.16, 23.753], [7.598, 0.912, 24.033], [7.885, 9.532, 19.906], [3.76, 6.156, 23.557], [1.553, 4.422, 17.969], [2.65, 9.799, 19.887], [9.015, 9.659, 23.556], [7.599, 4.411, 24.039], [8.969, 7.912, 25.514], [3.715, 0.912, 25.508], [2.35, 7.909, 24.035], [6.156, 0.907, 25.558], [1.501, 4.185, 19.866], [5.132, 0.867, 21.578], [7.809, 6.25, 19.898], [9.218, 9.689, 21.387], [5.129, 7.927, 21.857], [8.963, 0.914, 25.509], [5.354, 9.512, 19.802], [1.394, 8.13, 19.927], [10.263, 6.159, 25.142], [10.28, 4.689, 20.885], [2.35, 4.411, 24.039], [5.014, 9.658, 25.136], [6.48, 2.662, 23.751], [1.235, 9.66, 23.755], [6.479, 4.428, 19.834], [0.12, 9.887, 19.872], [6.16, 4.407, 25.568], [5.205, 6.421, 19.819], [9.008, 2.665, 23.557], [5.012, 6.158, 25.144], [2.346, 0.912, 24.037], [3.759, 2.668, 23.558], [9.046, 6.132, 21.466], [7.601, 7.909, 24.038], [4.094, 2.67, 21.432], [1.231, 6.159, 23.748], [10.38, 0.94, 21.842], [0.168, 2.478, 19.835], [7.85, 7.937, 21.965], [9.183, 2.686, 21.322], [8.967, 4.417, 25.514], [3.763, 9.657, 23.552], [1.23, 2.66, 23.747], [2.632, 0.893, 21.981], [2.358, 6.184, 20.009], [2.594, 4.35, 21.87], [2.713, 2.5, 19.931], [1.329, 0.925, 20.448], [6.639, 0.802, 17.986], [10.262, 9.659, 25.144], [3.864, 6.182, 21.413], [0.911, 7.908, 25.564], [0.906, 0.912, 25.566], [5.012, 2.66, 25.143], [2.597, 7.981, 21.877], [0.91, 4.408, 25.565], [7.916, 4.381, 21.931], [3.719, 7.91, 25.507], [4.019, 9.665, 21.427], [10.261, 2.66, 25.141], [6.489, 7.924, 20.393], [5.088, 4.486, 21.463], [6.584, 0.896, 19.919], [6.486, 9.658, 23.745], [9.009, 6.162, 23.556], [3.628, 6.33, 17.499], [7.944, 2.795, 16.556], [9.62, 5.948, 17.521], [10.266, 7.732, 21.12], [6.208, 4.548, 17.975], [9.912, 7.52, 11.533], [4.122, 2.618, 17.37], [5.047, 9.671, 16.669], [2.784, 4.516, 14.339], [7.154, 8.022, 12.554], [5.378, 2.614, 19.829], [9.435, 9.927, 17.332]]}, "structure_after_r2SCAN": {"cell_angstrom": [10.5, 10.5, 31.0], "elements": "Si Si O O Si O O Si O Si Si Si O O O O Si Si O O O O Si O O O O O Si O Si O O O O O Si O Si O Si O O O O O O O O O Si O Si Si Si Si O Si O O O O O Si Si O O O O O O Si O O O O O O Hf O O O O O Hf O O Hf O Hf O O Hf O O O Hf Hf O Hf Hf O O Hf O O O O Hf Hf O Hf Hf Hf O O O O Hf O O O O O O O Hf O Hf Hf O O Hf O O O O Hf Hf Hf O Hf O O Cs Cs Cs O O O Cs Cs Cs Cs O Cs", "tags": "100111101110010111010010101001011010100111000111111010001110000100111010112212212112222221111121121222211212222121211112221111112122212121211122111111111111", "positions_angstrom": [[6.339, 3.454, 13.468], [10.06, 7.42, 6.53], [2.42, 7.739, 7.668], [3.516, 8.047, 9.978], [10.347, 0.89, 13.16], [0.506, 3.38, 9.693], [6.35, 5.697, 10.301], [6.4, 3.985, 7.076], [5.664, 10.518, 10.969], [2.424, 1.58, 12.134], [8.022, 2.49, 11.805], [7.18, 6.887, 6.224], [9.618, 8.591, 7.582], [3.938, 1.398, 12.506], [2.889, 2.609, 8.592], [0.625, 9.33, 9.934], [0.438, 3.404, 11.313], [7.688, 4.909, 9.748], [6.654, 5.325, 6.134], [10.391, 4.846, 11.791], [2.307, 5.9, 5.873], [6.117, 7.909, 5.493], [5.034, 5.206, 11.18], [0.992, 3.598, 7.067], [4.262, 4.159, 10.201], [8.722, 7.001, 5.664], [1.342, 6.384, 10.34], [6.251, 1.048, 8.64], [8.091, 9.01, 7.947], [5.594, 4.598, 12.543], [3.432, 8.661, 8.519], [2.03, 0.774, 10.795], [1.451, 1.134, 13.366], [0.709, 1.144, 8.514], [8.003, 3.637, 10.668], [4.889, 4.062, 7.646], [10.273, 6.145, 10.804], [2.571, 5.163, 8.347], [4.986, 8.916, 6.118], [1.881, 8.225, 12.008], [1.525, 0.083, 9.424], [10.276, 9.963, 12.349], [0.806, 8.001, 5.626], [0.138, 6.085, 7.291], [6.625, 2.439, 6.495], [6.324, 2.106, 12.358], [8.014, 1.133, 10.84], [5.703, 3.328, 14.861], [9.916, 2.22, 11.998], [9.043, 5.844, 9.78], [2.645, 7.162, 11.007], [2.778, 10.134, 8.511], [0.433, 8.804, 11.467], [1.266, 2.675, 8.401], [3.678, 4.028, 8.713], [6.469, 0.862, 7.016], [3.826, 6.237, 11.631], [5.407, 0.664, 12.475], [7.977, 3.447, 13.191], [7.447, 4.266, 8.276], [7.717, 10.283, 6.959], [4.834, 8.659, 7.724], [3.55, 8.438, 5.432], [6.902, 0.316, 9.971], [1.484, 5.181, 7.121], [7.299, 7.582, 7.709], [1.925, 3.124, 11.89], [7.722, 9.498, 9.446], [9.357, 0.939, 14.34], [5.354, 0.035, 6.091], [5.763, 10.278, 13.681], [2.321, 7.546, 6.054], [2.591, 7.993, 18.393], [9.363, 2.847, 20.136], [5.173, 4.539, 25.871], [7.618, 8.034, 25.919], [9.353, 1.044, 22.094], [7.938, 6.282, 24.107], [9.055, 1.034, 24.386], [9.336, 9.645, 20.252], [5.217, 6.278, 23.91], [2.885, 4.451, 18.297], [4.118, 9.924, 20.224], [10.472, 9.781, 23.91], [9.056, 4.533, 24.393], [10.426, 8.034, 25.867], [5.172, 1.034, 25.862], [3.807, 8.031, 24.388], [7.614, 1.029, 25.912], [2.937, 4.294, 20.243], [6.585, 0.999, 21.932], [9.255, 6.369, 20.274], [10.667, 9.8, 21.748], [6.581, 8.019, 22.224], [10.42, 1.036, 25.863], [6.805, 9.637, 20.221], [2.86, 8.241, 20.277], [11.72, 6.281, 25.496], [11.73, 4.827, 21.199], [3.807, 4.533, 24.393], [6.472, 9.78, 25.49], [7.937, 2.784, 24.104], [2.692, 9.782, 24.108], [7.983, 4.532, 20.241], [1.578, 9.997, 20.222], [7.617, 4.529, 25.922], [6.622, 6.577, 20.122], [10.466, 2.787, 23.91], [6.469, 6.28, 25.498], [3.804, 1.034, 24.391], [5.216, 2.79, 23.912], [10.505, 6.254, 21.847], [9.058, 8.031, 24.392], [5.534, 2.808, 21.801], [2.688, 6.281, 24.101], [11.834, 1.044, 22.205], [1.615, 2.59, 20.208], [9.319, 8.061, 22.31], [10.624, 2.787, 21.687], [10.424, 4.539, 25.868], [5.22, 9.779, 23.906], [2.687, 2.782, 24.101], [4.097, 1.016, 22.326], [3.793, 6.276, 20.319], [4.043, 4.46, 22.186], [4.171, 2.617, 20.256], [2.773, 1.044, 20.818], [7.92, 0.892, 18.358], [11.719, 9.781, 25.497], [5.314, 6.308, 21.748], [2.368, 8.03, 25.918], [2.363, 1.034, 25.92], [6.469, 2.782, 25.497], [4.043, 8.108, 22.183], [2.367, 4.53, 25.918], [9.364, 4.485, 22.244], [5.176, 8.033, 25.861], [5.465, 9.785, 21.818], [11.718, 2.782, 25.495], [7.93, 8.028, 20.765], [6.551, 4.638, 21.818], [8.007, 1.008, 20.309], [7.943, 9.78, 24.099], [10.466, 6.284, 23.91], [4.983, 6.275, 17.69], [9.216, 2.777, 16.899], [10.977, 6.038, 18.011], [11.717, 7.827, 21.418], [7.804, 4.659, 18.334], [9.884, 7.547, 11.55], [5.754, 2.818, 17.763], [5.562, 9.806, 17.738], [2.855, 3.483, 15.658], [8.013, 8.765, 14.157], [6.856, 2.762, 20.228], [10.705, 9.928, 17.808]]}, "run_times": ["melt and quench of 2 cells with the learned potential PET-MAD, 64 runs (156 atoms): 2,062 to 5,764 s each on 4 vCPUs (AMD EPYC, Intel Xeon).", "r²SCAN relaxation, 125 runs (156 atoms): 145 to 1,074 s each on 16 vCPUs (AMD EPYC, Intel Xeon).", "HSE06 single point, 4 runs (156 atoms): 440 to 993 s each on 16 vCPUs (AMD EPYC, Intel Xeon)."]}